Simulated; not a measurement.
{"formula": "MoN", "space_group": "P6_3mc", "property": "relaxed structure and ground state", "method": {"name": "PBE+D3", "program": "dft", "in_general": "The crystal is relaxed with density functional theory in a plane-wave PAW code, using PBE+D3, with spin. That is PBE, a GGA functional, with the D3(BJ) correction for dispersion forces. DFT starts from a learned potential's guess (PET-MAD or PET-OMat) where that lies near the starting structure, and from the starting structure too where the guess goes far. A few collinear magnetic orders are tried wherever a moment survives, and the relaxation keeps the starting symmetry unless such an order lowers it. All this is at 0 K, for perfectly ordered crystals, without zero-point energy, spin–orbit coupling or a Hubbard U."}, "structure": {"cell": {"a": 5.693, "c": 5.637}, "sites": [["Mo", "2a", 0, 0, 0], ["Mo", "6c", 0.4893, 0.5107, 0.0067], ["N", "2b", "1/3", "2/3", 0.7357], ["N", "6c", 0.1666, 0.8334, 0.2618]], "relaxed_in": "PBE+D3", "starting_structure": "a measured one from the Crystallography Open Database", "before_relaxation": {"space_group": "P6_3mc", "cell": {"a": 5.737, "c": 5.619}, "sites": [["Mo", "2a", 0, 0, 0], ["Mo", "6c", 0.4885, 0.5115, 0], ["N", "2b", "1/3", "2/3", 0.73], ["N", "6c", 0.1676, 0.8324, 0.2575]]}}, "values": {"volume_Å3_per_atom": 9.89, "density_g_per_cm3": 9.23, "formation_energy_eV_per_atom": -0.513, "band_gap_eV": 0.0, "magnetic_order": "none"}, "measured": ["Measured at an unlisted temperature: a = 5.737 Å and c = 5.619 Å (Bull et al., Journal of Solid State Chemistry 177, 1488, 2004; COD 1532798). The relaxed volume is 1.2% smaller. In the measured cell, the relaxed fractional coordinates put every atom within 0.03 Å of its measured place."], "notes_on_the_results": {"notes": ["Relaxed MoN: space group P6_3mc, 16 atoms in the primitive cell, 9.89 Å³ per atom, 9.23 g/cm³", "Neighbours: Mo1 has 6 N (3 at 2.12 and 3 at 2.21 Å) and 8 Mo (2 at 2.82 and 6 at 2.85 Å) [MoN₆ octahedron, angles 80 to 98°]. Mo2 has 6 N (2 at 2.15, 2 at 2.17 and 2 at 2.19 Å) and 8 Mo at 2.66 to 3.03 Å [MoN₆ octahedron, angles 81 to 104°]. N1 has 6 Mo at 2.17 Å. N2 has 6 Mo at 2.12 to 2.21 Å.", "Formation energy: −0.513 eV per atom, from bcc Mo (space group Im-3m) and N₂ molecules.", "Magnetism: no moments. No lower state came from starting with parallel spins.", "Band gap (PBE+D3): none, so it is a metal. The density of states at the Fermi level, averaged over about 0.1 eV, is 0.37 per eV per atom."]}, "run_times": {"this_calculation": ["PBE+D3 single point, 4 runs (16 atoms): from 6 s (252 k-points, light settings) to 32 s (252 k-points, spin-polarised, light settings) on 4 vCPUs, summing to 57 s.", "PBE+D3 relaxation (16 atoms, 7×7×7 k-mesh, 8 steps): 19 s on 4 vCPUs (AMD EPYC).", "PBE+D3 relaxation (16 atoms, 9×9×9 k-mesh, 6 steps): 14 s on 16 vCPUs (AMD EPYC).", "PBE+D3 single point with band energies (16 atoms, 7×7×7 k-mesh, bands at 133 k-points): 20 s on 16 vCPUs (Intel Xeon).", "s-dftd3, D3 dispersion energies at several volumes (16 atoms): 2 s on 4 vCPUs (AMD EPYC).", "Together these used 14 vCPU-minutes."]}}